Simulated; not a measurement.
{"formula": "Ba2ScSbO6", "space_group": "Fm-3m", "property": "lattice thermal conductivity", "of": {"temperature_K": 600}, "method": {"name": "the phonons' Boltzmann equation with three-phonon, four-phonon and isotope scattering, and wave-like tunnelling between branches, on forces from r²SCAN", "program": "The DFT code, phono3py 4.13 and FourPhonon 1.3, with our own scripts for the force constants", "known_error": "In our test of r²SCAN near 300 K on 44 crystals that are bonded in three dimensions, it lay typically 13% above single crystals' measured values and 50% above polycrystals', and one in ten was off by a factor of 2."}, "notes": ["The crystal is taken as perfectly ordered, and any mixing of its elements on one kind of site, as in a solid solution, would usually lower the conductivity, and greatly if their masses differ widely.", "The conductivity is a mean over directions, for the perfect lattice as it is at 0 K, whether or not that survives to this temperature.", "The force constants were fitted to the forces in 52 randomly displaced supercells, with Born charges found by perturbation theory with r²SCAN.", "The strongest bonds set the cubic forces' share, which says little of a loosely held atom.", "The carriers' medians are weighted by the heat that each mode carries, and that of the free path needn't be the product of the other two. These medians follow whichever modes still carry the heat, so more scattering can raise them.", "Branches are counted from the lowest at each wavevector.", "The phonons' mesh has 729 wavevectors, and a listed mode's share of the heat is that of all its equivalent wavevectors together. The modes nearest Γ also stand for the longer waves that the mesh misses, so their shares, and those of the lowest frequencies, depend on the mesh.", "Tunnelling between branches is in the conductivity, and is left out of the shares of the heat and of the medians.", "The grains' walls are taken to scatter every phonon.", "Wavevectors q are in the reciprocal axes of the conventional cell.", "The values leave out spin–orbit coupling.", "The remaining notes are on the crystal's structure and ground state.", "The gap in r²SCAN is typically 20 to 30% too narrow, by our tests."], "structure": {"cell": {"a": 8.221}, "sites": [["Ba", "8c", 0.25, 0.25, 0.25], ["Sc", "4a", 0, 0, 0], ["Sb", "4b", 0.5, 0.5, 0.5], ["O", "24e", 0.257, 0, 0]], "relaxed_in": "r²SCAN", "starting_structure": "a calculated one from the Materials Cloud three-dimensional crystals database, as copied in the data set Massive Atomic Diversity"}, "values": {"conductivity_W_per_m_K": 4.4, "isotopically_pure_conductivity_W_per_m_K": 4.4, "conductivity_in_100_nm_grains_W_per_m_K": 3.3, "frequency_below_which_heat_is_carried_in_100_nm_grains_cm-1": {"50%": 90, "90%": 310}, "percent_of_heat_by_the_lowest_three_branches_in_100_nm_grains": 57, "lattice_thermal_diffusivity_mm2_per_s": 1.6, "isochoric_heat_capacity_MJ_per_m3_K": 2.81, "heat_carriers": {"median_free_path_nm": 28, "median_speed_km_per_s": 3.2, "median_lifetime_ps": 6.5, "percent_of_heat_capacity_that_carries_half_the_heat": 0.73}, "frequency_below_which_heat_is_carried_cm-1": {"50%": 71, "90%": 267}, "percent_of_heat_by_frequency_cm-1": {"0 to 50": 20, "50 to 100": 47, "100 to 150": 6, "150 to 200": 11, "200 to 250": 4, "250 to 300": 3, "300 to 350": 3, "350 to 400": 2, "over 400": 3}, "percent_of_heat_by_branch": {"1": 18, "2": 20, "3": 29, "4": 2, "5": 0, "6": 3, "7 to 30": 27}, "modes_that_carry_the_most_heat": [{"branch": 3, "at": "q = (1/9, 1/9, 1/9)", "equivalent_wavevectors": 8, "frequency_cm-1": 51, "speed_km_per_s": 6.3, "lifetime_ps": 23, "percent_of_heat": 13.8}, {"branch": 3, "at": "q = (2/9, 0, 0)", "equivalent_wavevectors": 6, "frequency_cm-1": 57, "speed_km_per_s": 5.8, "lifetime_ps": 15, "percent_of_heat": 5.2}, {"branch": 3, "at": "q = (1/3, 1/9, 1/9)", "equivalent_wavevectors": 24, "frequency_cm-1": 90, "speed_km_per_s": 4.7, "lifetime_ps": 6.0, "percent_of_heat": 4.2}, {"branch": 1, "at": "q = (1/9, 1/9, 1/9)", "equivalent_wavevectors": 8, "frequency_cm-1": 30, "speed_km_per_s": 3.6, "lifetime_ps": 19, "percent_of_heat": 3.9}, {"branch": 2, "at": "q = (1/9, 1/9, 1/9)", "equivalent_wavevectors": 8, "frequency_cm-1": 30, "speed_km_per_s": 3.6, "lifetime_ps": 19, "percent_of_heat": 3.9}, {"branch": 2, "at": "q = (2/9, 2/9, 0)", "equivalent_wavevectors": 12, "frequency_cm-1": 49, "speed_km_per_s": 3.5, "lifetime_ps": 16, "percent_of_heat": 3.5}, {"branch": 3, "at": "q = (2/9, 2/9, 0)", "equivalent_wavevectors": 12, "frequency_cm-1": 80, "speed_km_per_s": 5.3, "lifetime_ps": 7.1, "percent_of_heat": 3.5}, {"branch": 2, "at": "q = (1/3, 1/9, 1/9)", "equivalent_wavevectors": 24, "frequency_cm-1": 56, "speed_km_per_s": 3.2, "lifetime_ps": 10, "percent_of_heat": 3.4}], "heat_capacity_weighted_anharmonic_linewidth_percent_of_frequency": 3.4, "cubic_forces_at_classical_thermal_displacements_percent_of_harmonic": 20, "four_phonon_percent_of_heat_carrying_phonons_scattering": 12, "tunnelling_percent_of_conductivity": 10}, "ground_state": {"method": "r²SCAN", "program": "dft", "energy_above_hull_meV_per_atom": 0, "magnetic_order": "none"}, "notes_on_the_results": {"notes": ["The conductivity would be 13% higher without four-phonon scattering, and 1% lower in the relaxation-time approximation.", "Our own correction for the longest sound waves, which phono3py's mesh samples poorly, gives 15% of the conductivity.", "Tunnelling isn't calculated again for the mean values without four-phonon scattering, with one isotope of each element and in grains, but is held at 0.42 W/(m K).", "By the fitted force constants, the lowest optical mode at Γ is 121 cm⁻¹, with 100% of its kinetic energy on Ba; and the lowest mode of the waves that double the cell, at X, is 96 cm⁻¹, moving the atoms mostly along the wavevector, with 100% of its kinetic energy on Ba.", "A separate calculation of its harmonic spectrum, by frozen waves, found no imaginary mode at its own wavevectors."]}, "run_times": {"this_property": ["Drawing of randomly displaced supercells: 1 s on 4 vCPUs (Intel Xeon).", "r²SCAN single point, 34 runs: from 12 s (30 atoms, 12 k-points) to 28 s (40 atoms, 12 k-points) on 4 vCPUs (AMD EPYC), summing to 11 min.", "r²SCAN single point, 22 runs (50 atoms): from 8 s (2×2×2 k-mesh) to 16 s (12 k-points) on 16 vCPUs, summing to 3.9 min.", "r²SCAN DFPT permittivity and Born charges with their ground state (10 atoms, 4×4×4 k-mesh, further k-points of its own for the field's response): 12 s on 4 vCPUs (Intel Xeon 6975P-C).", "phono3py and FourPhonon, phonon Boltzmann transport with three-phonon scattering and randomly sampled four-phonon processes, after a fit of force constants to given forces (10 atoms, 729 three-phonon q-points): 45 s on 16 vCPUs (Intel Xeon).", "Together these used 2.0 vCPU-hours."]}}